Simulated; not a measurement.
{"formula": "Y3SbO7", "space_group": "Cmcm", "property": "dielectric response", "method": {"name": "r²SCAN perturbation theory, at 0 K", "program": "dft", "known_error": "In our tests against measurements, in r²SCAN, electronic permittivities of main-group and closed-shell compounds were typically 4% too high (65 crystals), and static ones from 20 to 40 were 16% off (20, mostly measured at room temperature)."}, "notes": ["The indices and the reflectance, at normal incidence, hold well below the gap and above the vibrations, and the polarisability is by Clausius and Mossotti's relation. A single permittivity is a mean over directions, and the single index and the reflectance follow from the mean electronic permittivity. The principal indices are listed lowest first, and the birefringence is their spread.", "Tensors have x along a and y in the plane of a and b, and a Born tensor is that of the atom at its site's listed position, with a row for each direction of the field. An element's sites are numbered in the structure's order.", "The listed frequencies are harmonic, at Γ and transverse, with each degenerate set given once. Stability away from Γ wasn't calculated.", "The values leave out spin–orbit coupling.", "The remaining notes are on the crystal's structure and ground state.", "The gap in r²SCAN is typically 20 to 30% too narrow, by our tests."], "caution": "The crystal's structure or ground state is in some doubt; see the notes after the results.", "structure": {"cell": {"a": 7.421, "b": 10.495, "c": 7.462}, "sites": [["Y", "4a", 0, 0, 0], ["Y", "8g", 0.2343, 0.2657, 0.25], ["Sb", "4b", 0, 0.5, 0], ["O", "4c", 0, 0.1377, 0.25], ["O", "4c", 0, 0.4321, 0.25], ["O", "4c", 0, 0.8704, 0.25], ["O", "16h", 0.196, 0.3755, 0.53]], "relaxed_in": "r²SCAN", "starting_structure": "a calculated one from the Materials Project"}, "values": {"static_permittivity": 24.5, "electronic_permittivity": 3.92, "ionic_permittivity": 20.6, "refractive_index": 1.98, "principal_refractive_indices": [1.977, 1.981, 1.984], "birefringence": 0.007, "reflectance_below_the_gap": 0.108, "electronic_polarisability_Å3_per_formula_unit": 17.1, "static_permittivity_tensor": [[41.2, 0, 0], [0, 15.9, 0], [0, 0, 16.3]], "electronic_permittivity_tensor": [[3.93, 0, 0], [0, 3.94, 0], [0, 0, 3.91]], "born_charges_e": [{"site": "Y1", "mean": 3.89, "tensor": [[3.69, 0, 0], [0, 3.68, 0.13], [0, 0.05, 4.29]]}, {"site": "Y2", "mean": 3.81, "tensor": [[3.71, 0.17, 0], [0.3, 4.0, 0], [0, 0, 3.72]]}, {"site": "Sb", "mean": 4.79, "tensor": [[4.91, 0, 0], [0, 4.7, -0.32], [0, -0.69, 4.75]]}, {"site": "O1", "mean": -2.6, "tensor": [[-2.71, 0, 0], [0, -2.7, 0], [0, 0, -2.38]]}, {"site": "O2", "mean": -2.23, "tensor": [[-1.69, 0, 0], [0, -2.02, 0], [0, 0, -2.98]]}, {"site": "O3", "mean": -2.57, "tensor": [[-2.77, 0, 0], [0, -2.41, 0], [0, 0, -2.53]]}, {"site": "O4", "mean": -2.22, "tensor": [[-2.21, 0.41, -0.1], [0.39, -2.31, 0.14], [-0.17, 0.22, -2.15]]}], "infrared_active_frequencies_cm-1": [56, 109, 115, 154, 163, 165, 176, 197, 210, 228, 243, 257, 275, 281, 293, 315, 326, 348, 354, 374, 385, 436, 460, 480, 510, 528, 599, 646, 672, 744], "permittivity_that_each_adds": [9.26, 0.45, 0.53, 0.1, 0.08, 0.5, 0.07, 1.2, 1.29, 0.03, 0.32, 0.02, 0.25, 2.33, 0.0, 1.18, 0.23, 0.17, 0.36, 0.48, 0.87, 0.22, 0.02, 0.05, 0.08, 0.1, 0.09, 0.15, 0.09, 0.04], "other_optical_frequencies_cm-1": [50, 120, 137, 149, 155, 169, 177, 193, 222, 230, 239, 241, 306, 314, 336, 341, 356, 369, 380, 380, 383, 408, 455, 471, 478, 497, 536, 614, 636, 653, 680, 726, 797], "highest_polar_longitudinal_frequency_cm-1": 772}, "ground_state": {"method": "r²SCAN", "program": "dft", "energy_above_hull_meV_per_atom": 0, "magnetic_order": "none"}, "notes_on_the_results": {"notes": ["Of the 20.6 that the ions add to the mean permittivity, 9.26 comes from the vibration at 56 cm⁻¹ (kinetic energy 84% Y and 11% O) and 2.33 from that at 281 cm⁻¹ (84% O and 12% Y). The polar vibrations' mean frequency, weighted by what each adds and taken over inverse squares, is 81 cm⁻¹.", "The lowest optical vibration's kinetic energy is 91% Y, and the highest one's 99% O.", "The structure's symmetry forbids piezoelectricity.", "The remaining notes are on the crystal's structure and ground state.", "Learned potentials relaxed some other structures of this formula and put them higher, and DFT didn't calculate them, so one may still be lower."]}, "run_times": {"this_property": ["r²SCAN DFPT Γ-point phonons, permittivity and Born charges with their ground state (22 atoms, 36 k-points, 144-point k-mesh for the field's response in a reduced basis): 5.1 min on 16 vCPUs (AMD EPYC)."]}}